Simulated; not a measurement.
{"molecule": "OsBr2", "what": "How osmium dibromide ionises, takes up an electron and breaks into ions, in the gas", "formula": "Br2Os", "about": "Each species is calculated as one molecule in vacuum, in its lowest form found. Molecules are chosen to fill series, and some have never been made.", "series": ["The ions of MBr2, in the gas", "The ions of OsX2, in the gas", "The ions of OsBrₙ, in the gas", "Ions by the loss of Br from MBr2, in the gas", "Ions by the loss of X from OsX2, in the gas", "Ions by the loss of Br from OsBrₙ, in the gas"], "method": {"program": "PySCF 2.15.1, with density fitting. Our own code converges most of its orbitals, by direct minimisation, moves the atoms, and does some of its sums in a faster order.", "structures": "Relaxed in ωB97X-D3(BJ) and def2-TZVP (def2-SVP on C and H past 12 atoms), with core potentials beyond Kr, and with diffuse s and p functions for an anion. Differences of its forces gave the harmonic vibrations. Hirshfeld's charges and spins rest on spherical, spin-restricted Hartree–Fock atoms in their ground configurations, with fractional fillings.", "search": "A neutral's shapes, conformers and spins were searched with the learned potential OrbMol-v2, and then with DFT. Each ion was relaxed in its likely spins, first in def2-SVP, from the neutral's structure, from forms that the potential proposed and, with up to 8 atoms, from stretched and bent ones. It's the lowest form that any start reached, even if its bonds changed. Other isomers weren't searched for, and may lie lower.", "energies": "Differences of single points on those structures, with all electrons and scalar relativity (X2C), in x2c-TZVPPall with diffuse s, p and d functions (on H, x2c-TZVPall with a diffuse s). Each electronic state is the lowest found in ωB97X-D3(BJ), and the other methods start from it. Open shells are unrestricted, and so is a singlet where that was found to lower it. The main method is ωB97M-V, whose VV10 term is added after convergence, and B2GP-PLYP is a double hybrid. Each species has the spin that is lowest in ωB97M-V, unless all three other functionals put another lower. PBE0, and r²SCAN more so, tend to spread a hole or an extra electron too widely, which makes such ions too stable. An anion counts only if it holds its electron, in ωB97M-V and at its own structure, since the energy of one that doesn't depends on the basis.", "CCSD(T)": "On BHandHLYP's determinant of the same state, in x2c-QZVPPall with diffuse s to f functions (on H, x2c-TZVPPall with diffuse s and p). The empty orbitals are cut to the natural ones with fillings over about 10⁻⁴, and MP2 adds the rest. The valence is correlated, with the outer core of groups 1 to 12 and the filled d shell of groups 13 and 14. It isn't extrapolated to a complete basis.", "shared_terms": "Every method's value includes the same spin–orbit shift, from two-component X2C with Boettger's screening, in a split-valence basis, with 30% exact and 70% non-collinear Slater exchange, whose spin part is scaled where a transition metal's spin would otherwise change. In tests that scaling itself lowered a state by up to 0.14 eV (2% of an ionisation energy), and which states had it isn't recorded. The shift can also miss much of a degenerate level's lowering, which matters most in small radicals of heavy metals. Adiabatic values and thresholds are for 0 K, with the same unscaled zero-point energies. Vertical ones have none. An affinity is positive where the anion lies below the neutral."}, "checks_against_measurements": ["On 24 measured vertical ionisation energies of transition metals' compounds (d⁰ and d¹⁰ halides and oxides, metallocenes and two carbonyls), ωB97M-V is off by a mean of 0.22 eV (2.3%), which passes the limit of 5% that was set beforehand, as do its trends. It had no case like this one, so this counts as unchecked.", "On 23 measured adiabatic ionisation energies of transition metals' compounds (small oxides, carbonyls, Cp compounds and three monofluorides), ωB97M-V is off by a mean of 0.22 eV (2.9%), which passes the limit of 5% that was set beforehand, as do its trends. It had no case like this one, so this counts as unchecked.", "On 36 measured adiabatic electron affinities of transition metals' compounds (mostly oxides and carbonyls, with only two halides), ωB97M-V is off by a mean of 0.20 eV (9.8%), which passes the limit of 12% that was set beforehand, as do its trends. It had no case like this one, so this counts as unchecked.", "On 14 measured vertical detachment energies (two thirds of them of metal halides' closed-shell anions), ωB97M-V is off by a mean of 0.13 eV (2.7%), but that is too few to judge. It gave no value for 1 more. Its mean signed error is -2.0%, and its largest is 0.22 eV. Its differences between related molecules are 17% off, and 5 of the 5 that are clearly not zero have the right sign. The other methods' mean errors are PBE0-D3(BJ) 11.1% on 14, r²SCAN-D4 15.0% on 14, B2GP-PLYP-D3(BJ) 5.4% on 14, CCSD(T) 1.2% on 14.", "On 16 measured thresholds of dissociative ionisation (of halomethanes, three hydrides and three carbonyls), ωB97M-V is off by a mean of 0.25 eV (2.1%), which passes the limit of 3% that was set beforehand, as do its trends. It had no case like this one, so this counts as unchecked.", "Vertical affinities and the other thresholds have no check of their own."], "check_of_the_search": "120 of these molecules, of up to 25 atoms, were drawn at random and calculated again from other starts, with twice the search. Of 63 main-group ones, 59 kept their ionisation energies and adiabatic affinity within 0.05 eV (about 0.5% of an ionisation energy), and in 1 a value changed by over 0.2 eV or only one search found the ion. Of 57 with a transition metal, 54 kept their ionisation energies and adiabatic affinity within 0.05 eV (about 0.5% of an ionisation energy), and in none a value changed by over 0.2 eV or only one search found the ion.", "check_in_a_second_code": "Psi4 1.11 repeated ωB97M-V's single points for 56 small molecules drawn at random, from its own first guess and with no search for the electronic state. Of 99 adiabatic ionisation energies and affinities, 88 agree within 0.02 eV (about 0.2% of an ionisation energy, or 1% of an affinity), and 9 differ by over 0.1 eV. In 8 of those Psi4's total energies are the higher, as they would be if it stopped in a higher state. The median difference is 0.3 meV. ", "doubts": ["Some of these results are doubtful; see the notes after them."], "ionisation": {"vertical_ionisation_energy": {"eV": {"ωB97M-V": 9.34, "PBE0-D3(BJ)": 8.81, "r²SCAN-D4": 8.54, "B2GP-PLYP-D3(BJ)": 9.01, "CCSD(T)": 9.02}, "agreement": "They agree on its sign, and span 0.80 eV (9% of ωB97M-V's).", "of_which_eV": {"spin–orbit": -0.06}}, "adiabatic_ionisation_energy": {"eV": {"ωB97M-V": 9.27, "PBE0-D3(BJ)": 8.79, "r²SCAN-D4": 8.52, "B2GP-PLYP-D3(BJ)": 8.98, "CCSD(T)": 9.01}, "agreement": "They agree on its sign, and span 0.75 eV (8% of ωB97M-V's).", "of_which_eV": {"zero-point": 0.0, "spin–orbit": -0.05}}, "the_ion's_relaxation_from_the_neutral's_structure_in_ωB97M-V_eV": -0.08, "the_orbital_that_is_emptied_in_ωB97M-V": {"percent_on": {"Os 5d": 54, "Os 6s": 43}, "rms_radius_Å": 1.4, "without_that_electron_it_is_a": "sextet"}}, "attachment": {"vertical_electron_affinity": {"eV": {"ωB97M-V": 2.73, "PBE0-D3(BJ)": 2.75, "r²SCAN-D4": 2.95, "B2GP-PLYP-D3(BJ)": 2.81, "CCSD(T)": 2.8}, "agreement": "They agree on its sign, and span 0.22 eV (8% of ωB97M-V's).", "of_which_eV": {"spin–orbit": 0.14}}, "adiabatic_electron_affinity": {"eV": {"ωB97M-V": 2.79, "PBE0-D3(BJ)": 2.78, "r²SCAN-D4": 2.98, "B2GP-PLYP-D3(BJ)": 2.85, "CCSD(T)": 2.85}, "agreement": "They agree on its sign, and span 0.20 eV (7% of ωB97M-V's).", "of_which_eV": {"zero-point": 0.0, "spin–orbit": 0.14}}, "anion's_vertical_detachment_energy": {"eV": {"ωB97M-V": 2.84, "PBE0-D3(BJ)": 2.84, "r²SCAN-D4": 2.84, "B2GP-PLYP-D3(BJ)": 2.91, "CCSD(T)": 2.89}, "agreement": "They agree on its sign, and span 0.07 eV (2% of ωB97M-V's).", "of_which_eV": {"spin–orbit": 0.13}}, "the_ion's_relaxation_from_the_neutral's_structure_in_ωB97M-V_eV": -0.04, "the_extra_electron's_orbital_in_the_relaxed_anion_in_ωB97M-V": {"percent_on": {"Os 5d": 100}, "rms_radius_Å": 1.1, "without_that_electron_it_is_a": "quintet"}}, "breaking": {"a_threshold_is": "The least energy that an electron has to bring, for two parts at rest in their lowest forms. An ion can appear later than that, since no barrier or rate of breaking is calculated, and attachment happens only at the molecule's resonances, which aren't calculated either. A negative threshold means that the step gives out energy. To break a bond into neutrals or an ion pair, an electron usually has to excite the molecule first, which can take several eV more than the energy given. Only the breaks that are listed were calculated, and another, such as one within a ligand or the loss of H2 or HX, may need less.", "breaks": [{"parts": [{"species": "OsBr", "name": "osmium monobromide", "spins": {"OsBr": "quartet", "OsBr⁺": "quintet", "OsBr⁻": "quintet"}, "in_ωB97M-V_eV": {"adiabatic ionisation energy": 8.47, "adiabatic electron affinity": 1.78}}, {"species": "Br", "name": "bromine atom", "spins": {"Br": "doublet", "Br⁺": "triplet", "Br⁻": "singlet"}, "in_ωB97M-V_eV": {"adiabatic ionisation energy": 11.71, "adiabatic electron affinity": 3.23}}], "thresholds": [{"bond dissociation energy at 0 K": "OsBr2 → OsBr + Br", "eV": {"ωB97M-V": 3.56, "PBE0-D3(BJ)": 3.58, "r²SCAN-D4": 3.43, "B2GP-PLYP-D3(BJ)": 3.56, "CCSD(T)": 3.56}, "agreement": "They agree on its sign, and span 0.15 eV (4% of ωB97M-V's).", "of_which_eV": {"zero-point": -0.02, "spin–orbit": -0.62}}, {"dissociative ionisation": "e⁻ + OsBr2 → OsBr⁺ + Br + 2 e⁻", "eV": {"ωB97M-V": 12.03, "PBE0-D3(BJ)": 11.9, "r²SCAN-D4": 11.87, "B2GP-PLYP-D3(BJ)": 11.98, "CCSD(T)": 11.98}, "agreement": "They agree on its sign, and span 0.16 eV (1% of ωB97M-V's).", "of_which_eV": {"zero-point": -0.02, "spin–orbit": -0.32}, "dissociation_energy_of_OsBr2⁺_into_these_in_ωB97M-V_eV": 2.76}, {"dissociative ionisation": "e⁻ + OsBr2 → OsBr + Br⁺ + 2 e⁻", "eV": {"ωB97M-V": 15.27, "PBE0-D3(BJ)": 15.33, "r²SCAN-D4": 15.24, "B2GP-PLYP-D3(BJ)": 15.23, "CCSD(T)": 15.23}, "agreement": "They agree on its sign, and span 0.10 eV (1% of ωB97M-V's).", "of_which_eV": {"zero-point": -0.02, "spin–orbit": -0.67}, "dissociation_energy_of_OsBr2⁺_into_these_in_ωB97M-V_eV": 6.0}, {"dissociative attachment": "e⁻ + OsBr2 → OsBr⁻ + Br", "eV": {"ωB97M-V": 1.78, "PBE0-D3(BJ)": 1.78, "r²SCAN-D4": 1.59, "B2GP-PLYP-D3(BJ)": 1.74, "CCSD(T)": 1.59}, "agreement": "They agree on its sign, and span 0.19 eV (11% of ωB97M-V's).", "of_which_eV": {"zero-point": -0.03, "spin–orbit": -0.32}, "dissociation_energy_of_OsBr2⁻_into_these_in_ωB97M-V_eV": 4.57}, {"dissociative attachment": "e⁻ + OsBr2 → OsBr + Br⁻", "eV": {"ωB97M-V": 0.33, "PBE0-D3(BJ)": 0.32, "r²SCAN-D4": 0.1, "B2GP-PLYP-D3(BJ)": 0.32, "CCSD(T)": 0.3}, "agreement": "They agree on its sign, and span 0.23 eV (70% of ωB97M-V's).", "of_which_eV": {"zero-point": -0.02, "spin–orbit": -0.47}, "dissociation_energy_of_OsBr2⁻_into_these_in_ωB97M-V_eV": 3.12}, {"ion pair": "e⁻ + OsBr2 → OsBr⁺ + Br⁻ + e⁻", "eV": {"ωB97M-V": 8.8, "PBE0-D3(BJ)": 8.64, "r²SCAN-D4": 8.55, "B2GP-PLYP-D3(BJ)": 8.74, "CCSD(T)": 8.72}, "agreement": "They agree on its sign, and span 0.25 eV (3% of ωB97M-V's).", "of_which_eV": {"zero-point": -0.02, "spin–orbit": -0.17}}]}], "notes": ["In ωB97M-V the lowest dissociative ionisation here is e⁻ + OsBr2 → OsBr⁺ + Br + 2 e⁻, at 12.03 eV. It's the lowest in the other methods too.", "In ωB97M-V the lowest dissociative attachment here is e⁻ + OsBr2 → OsBr + Br⁻, at 0.33 eV. It's the lowest in the other methods too."]}, "structures": [{"species": "OsBr2", "spin": "quintet", "⟨S²⟩_in_ωB97M-V": 6.01, "spins_relaxed": ["singlet", "triplet", "quintet"], "starts_relaxed": {"by the learned potential": 26, "by DFT": 15}, "in_ωB97X-D3(BJ)": {"parts": [{"part": "Os", "count": 1, "Hirshfeld_charge_e": 0.3, "Hirshfeld_spin": 3.46}, {"part": "Br", "count": 2, "distances_Å": {"Os–Br": 2.353}, "Hirshfeld_charge_e": -0.15, "Hirshfeld_spin": 0.27}], "angles_degrees": {"Br–Os–Br": [180]}, "zero_point_energy_eV": 0.04, "harmonic_wavenumbers_cm⁻¹": "48 48 251 307", "atoms_Å": "Os 0.000 0.000 0.000; Br -1.977 0.499 1.174; Br 1.974 -0.490 -1.184"}}, {"species": "OsBr2⁺", "spin": "sextet", "⟨S²⟩_in_ωB97M-V": 8.77, "spins_relaxed": ["doublet", "quartet", "sextet"], "electronic_energies_of_other_low_spins_over_this_one_eV": {"quartet": {"ωB97M-V": 0.18, "PBE0-D3(BJ)": 0.3, "r²SCAN-D4": 0.2, "B2GP-PLYP-D3(BJ)": 0.15}}, "starts_relaxed": {"by the learned potential": 48, "by DFT": 19}, "in_ωB97X-D3(BJ)": {"parts": [{"part": "Os", "count": 1, "Hirshfeld_charge_e": 0.75, "Hirshfeld_spin": 3.99}, {"part": "Br", "count": 2, "distances_Å": {"Os–Br": 2.316}, "Hirshfeld_charge_e": 0.12, "Hirshfeld_spin": 0.51}], "angles_degrees": {"Br–Os–Br": [148]}, "zero_point_energy_eV": 0.042, "harmonic_wavenumbers_cm⁻¹": "48 288 341", "atoms_Å": "Os 0.000 0.000 0.000; Br -2.214 0.251 0.631; Br 1.505 -0.682 -1.622"}}, {"species": "OsBr2⁻", "spin": "quartet", "⟨S²⟩_in_ωB97M-V": 3.77, "spins_relaxed": ["doublet", "quartet"], "starts_relaxed": {"by the learned potential": 36, "by DFT": 12}, "in_ωB97X-D3(BJ)": {"parts": [{"part": "Os", "count": 1, "Hirshfeld_charge_e": -0.25, "Hirshfeld_spin": 2.69}, {"part": "Br", "count": 2, "distances_Å": {"Os–Br": 2.414}, "Hirshfeld_charge_e": -0.37, "Hirshfeld_spin": 0.15}], "angles_degrees": {"Br–Os–Br": [180]}, "zero_point_energy_eV": 0.037, "harmonic_wavenumbers_cm⁻¹": "61 61 213 254", "atoms_Å": "Os 0.000 0.000 0.000; Br -2.024 0.488 1.222; Br 2.023 -0.490 -1.223"}}], "notes_on_the_results": {"doubts": ["The spin–orbit shift, which is only rough for a transition metal's ions, is 0.67 eV for e⁻ + OsBr2 → OsBr + Br⁺ + 2 e⁻ (and over 0.3 eV for 4 more thresholds).", "In r²SCAN-D4 the adiabatic affinity is above the vertical detachment energy, by up to 0.14 eV in electronic energy, which a method's own lowest structures and states couldn't give. These are single points on ωB97X-D3(BJ)'s, so at least one of the two values is poor there."]}, "run_times": ["search over shapes, conformers and spins, with the learned potential OrbMol-v2, 2 runs (2 to 3 atoms): 10 to 14 s each on 4 vCPUs (AMD EPYC, Intel Xeon).", "ωB97X-D3(BJ) relaxations of a neutral species, with its vibrations, and its single points in four functionals and with spin–orbit coupling, and its ions at that structure, its Hartree–Fock orbitals and its dipole in small fields, in PySCF, 3 runs (1 to 3 atoms): 18 to 1,281 s each on 4 vCPUs (AMD EPYC).", "CCSD(T) in a quadruple-zeta basis, in PySCF, 9 runs (2 to 3 atoms): 148 to 812 s each on 8 vCPUs (AMD EPYC).", "search over the ions' shapes, conformers and spins, with the learned potential OrbMol-v2 (3 atoms): 21 s on 4 vCPUs (AMD EPYC).", "ωB97X-D3(BJ) relaxations of a cation, with its vibrations, and its single points in four functionals and with spin–orbit coupling, in PySCF, 3 runs (1 to 3 atoms): 17 to 953 s each on 4 vCPUs (AMD EPYC).", "ωB97X-D3(BJ) relaxations of an anion, with its vibrations, and its single points in four functionals and with spin–orbit coupling, in PySCF, 3 runs (1 to 3 atoms): 22 to 1,432 s each on 4 vCPUs (AMD EPYC).", "CCSD(T) in a quadruple-zeta basis, in PySCF, 3 runs (1 atoms): 13 to 16 s each on 4 vCPUs (AMD EPYC)."]}